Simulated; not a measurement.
{"series": "Co(CH3CH(CH3)NC(CH2)NCH(CH3)CH3)*, on the clean faces of conductors", "what_changes": "the face", "about": "These values are gathered from the members' own records, and the series may have further members that aren't given here. A pair of members is compared in the methods that have both. The methods disagree on it if two put it in opposite orders, each by more than any stated margin, and it's otherwise too close to tell if one is within that margin. Signs are counted likewise. A percentage is null where the mean size is within the margin. Agreement between methods doesn't show that they're right.", "quantities": [{"quantity": "the energy of Co(solid) + 8 CH4(g) + 2 NH3(g) → Co(CH3CH(CH3)NC(CH2)NCH(CH3)CH3)* + 11 H2(g), in eV", "methods_and_checks": ["Plane-wave PAW DFT. rev-vdW-DF2 made the structures and vibrations, from starts that learned potentials proposed, and r²SCAN+rVV10, optB88-vdW and RPBE are single points on those structures. optB88-vdW is close kin to rev-vdW-DF2, so their agreement shows little, and RPBE has no dispersion, so it binds large fragments too weakly. A star marks what is adsorbed. Each fragment is alone in its cell on a clean face, where a film that grows is crowded and rough. Energies are electronic, with no zero-point energy unless they say so. Against 9 binding energies of H, O and small molecules on Ru, Rh and Ir, derived from measurements, the mean absolute error was 0.33 eV (29% of the mean size) in rev-vdW-DF2, 0.49 (43%) in r²SCAN+rVV10, 0.33 (29%) in optB88-vdW and 0.29 (25%) in RPBE. In rev-vdW-DF2, all of them were too strong. RPBE's error is mostly that of NH₃ and two alkanes, which it binds too weakly or not at all. In rev-vdW-DF2, 7 differences between them of over 0.2 eV (0.61 on average) were 25% off, and 100% had the right sign. So rev-vdW-DF2 missed our pass mark (0.2 eV and 25%, with differences under 50% off and 85% right in sign). Trends between faces are barely tested. No measured case had a halogen, a precursor or a large ligand, or was on Mo or a compound. In all 26 whole reactions that were checked against tabulated enthalpies (of metal halides, carbonyls and RuO₄), all four methods put the way from the gaseous precursor to the film too far uphill, by a mean 1.6 to 1.9 eV a molecule (47% to 57% of the mean size). Their spread doesn't show this error, and how it's shared among the steps is unknown."], "members": [{"member": "CoSi₂(110)", "rev-vdW-DF2": 5.0, "r²SCAN+rVV10": 5.85, "optB88-vdW": 4.96, "RPBE": 8.6}, {"member": "CoSi₂(111)", "rev-vdW-DF2": 5.73, "r²SCAN+rVV10": 6.51, "optB88-vdW": 5.69, "RPBE": 9.16}], "agreement": {"margin": 0.05, "all methods but RPBE": {"on_each_member's_sign": {"agree": 2, "disagree": 0}, "on_each_pair's_order": {"agree": 1, "disagree": 0}}, "all methods": {"on_each_member's_sign": {"agree": 2, "disagree": 0}, "on_each_pair's_order": {"agree": 1, "disagree": 0}}, "r²SCAN+rVV10 against rev-vdW-DF2": {"on_each_member's_sign": {"agree": 2, "disagree": 0}, "on_each_pair's_order": {"agree": 1, "disagree": 0}, "mean_difference": 0.815, "mean_absolute_difference_as_percent_of_the_mean_size": 15.2, "mean_absolute_difference_in_changes_between_members_as_percent_of_their_mean_size": 9.6}, "optB88-vdW against rev-vdW-DF2": {"on_each_member's_sign": {"agree": 2, "disagree": 0}, "on_each_pair's_order": {"agree": 1, "disagree": 0}, "mean_difference": -0.04, "mean_absolute_difference_as_percent_of_the_mean_size": 0.7, "mean_absolute_difference_in_changes_between_members_as_percent_of_their_mean_size": 0.0}, "RPBE against rev-vdW-DF2": {"on_each_member's_sign": {"agree": 2, "disagree": 0}, "on_each_pair's_order": {"agree": 1, "disagree": 0}, "mean_difference": 3.51, "mean_absolute_difference_as_percent_of_the_mean_size": 65.5, "mean_absolute_difference_in_changes_between_members_as_percent_of_their_mean_size": 23.3}}}]}